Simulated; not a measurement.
{"title": "CHF₃ breaking its C–F bond, on bare Si(111), with adatoms and rest atoms (2×2)", "sort": "an etchant's dissociation", "process": "chemical etching, by neutral molecules or atoms in a vacuum, with no ions, light or solvent", "equation": "the surface + CHF₃(g) → CF₂ (on 2 Si) + F (on 1 Si) + H (on 1 Si), with the surface's Si69–Si74 parted", "notation": "A star marks an atom that is bound to the rest of the solid, a dot a dangling bond, and (g) one molecule or atom in the gas.", "surface": "bare Si(111), with adatoms and rest atoms (2×2).", "molecules": ["CHF₃, trifluoromethane"], "series": [{"series": "A molecule breaks one of its bonds on a bare surface (the surface: bare Si(111), with adatoms and rest atoms (2×2))", "what_changes": "the etchant", "here": "CHF₃"}, {"series": "A molecule breaks one of its bonds on a bare surface (the etchant: CHF₃)", "what_changes": "the surface and its site", "here": "bare Si(111), with adatoms and rest atoms (2×2)"}], "method": {"slab": "The slab was cut from the bulk crystal, with 3 bilayers, adatoms on T4 sites and an H-capped back. The lowest bilayer and its H are held. For this record DFT relaxed all but the 36 held atoms of the slab's 87 (Si₇₅H₁₂), in a periodic cell of 13.31 by 13.31 Å at 120° (1.54 nm²) that is 27.5 Å high.", "dft": "Plane-wave PAW DFT, with a cutoff of 570 eV (around which the plane waves fade out), a 2×2 mesh of k-points shifted from Γ by 0.5 and 0.5 of a step, Gaussian smearing of 0.01 eV and a dipole correction. Each gas is one molecule in a box, at the same cutoff. Structures were converged on r²SCAN+rVV10's own forces, to 0.03 eV/Å unless a doubt says otherwise, by our optimiser, in which a learned potential only chooses the next point. Each energy is then a single point with a search for lower electronic states, magnetic ones included. The values in HSE06-D3(BJ), rev-vdW-DF2 and RPBE are such single points on r²SCAN+rVV10's structures, and not those methods' own minima or saddles. RPBE has no dispersion term, so can put a state that dispersion binds, as it does a large adsorbed molecule, far too high. The values on a finer k-mesh are single points on the same structures.", "search": "Paths were searched with the potential PET-MAD (PET-MAD-S 1.6, learned from r²SCAN without spin), with D3(BJ) added. From 4 choices of reacting atoms it relaxed 112 poses with the bonds half made, tried to climb from 16 of them to saddles, and drove the bonds from 10 other starts, and found 20 paths, repeats included. The choices were of these sorts: with only F drawn to Si; with F drawn to Si and C to Si. 2 of the lowest paths were then tried in DFT. The record gives one that runs downhill from the gas if there is one, and otherwise the lowest, preferring those without side reactions. Each saddle has a negative curvature in DFT, and was followed down on both sides. A lower path, or another reaction altogether, may exist. Any barrier between the gas and the path's start wasn't searched for in DFT. Beside those counts, a second search from 40 new starts, with another learned potential, offered DFT no further path. The lowest product was sought from poses of the whole gas, and then by 385 relaxations in another learned potential, with the fragments set down at random sites or as in like cases' products. DFT relaxed 4 of the forms that those searches gave, and 1 more, built by rule from this or like cases' products. The times that are listed leave out those searches' runs on the potentials.", "zero_point_terms": "They are harmonic, from the vibrations of 13 atoms at and around the reacting bonds, with all the others held.", "warnings": "The optimiser's points go through the program's interface for dynamics, which can warn of a trajectory's energy whenever the search jumps to an unrelated structure. A real change of electronic state at a given structure shows against its single point, and is then listed as a doubt."}, "known_errors": ["This sort of step hasn't been checked against measurements. Where 17 saddles from the same search were set against experiments, mostly for small molecules on silicon and metals, r²SCAN+rVV10's energy from the gas was off by 0.38 eV on average (70% of their mean size), and too low in 16.", "In a random 44 steps with a whole barrier, a harder search from another seed moved that by a mean 0.04 eV (3%), and lowered no highest saddle by over 0.05 eV, but in two it found only a barrier 0.3 or 0.5 eV (5 or 48%) higher. Of eight with a partial or stray path, it lowered one by 1.05 eV (75% of those barriers' mean). Of 11 with no barrier, it gave a saddle in one. ", "Energies are electronic ones, extrapolated to no smearing, with no zero-point, thermal or entropy terms and no spin–orbit coupling. They hold for this slab and coverage, and the slab's size wasn't varied for this case.", "The usual search tries only some starts, at nearby pairs of sites, so for a dissociation it can miss a much easier route, such as an attack from another side or by a farther atom."], "doubts": ["Some of these results are doubtful; see the notes after them."], "reacting_bonds": {"mechanism_searched": "One C–F bond parts. The halves were drawn towards open atoms of the surface, but are free to end anywhere, or to part further.", "site_and_mechanism": "with only F drawn to Si", "bonds_to_break": ["F90–C88"], "pairs_that_the_search_drew_together": ["Si73–F90"]}, "outcome": "One saddle was found on the path. The lowest product found with no other bond of the gas parted is CHF₂ (on 1 Si) + F (on 1 Si).", "values": [{"quantity": "barrier", "definition": "The energy of the saddle less that of the adsorbed complex. The path itself starts 0.10 eV above the latter, and no barrier between those two was calculated.", "eV": {"r²SCAN+rVV10": 0.94, "HSE06-D3(BJ)": 1.08, "rev-vdW-DF2": 0.95, "RPBE": 0.99, "r²SCAN+rVV10 on a finer k-mesh": 0.94}, "agreement": "The slab's 3 methods with dispersion span 0.14 eV, or 15% of r²SCAN+rVV10's value.", "zero_point_term_to_add_eV": {"r²SCAN+rVV10": -0.06}}, {"quantity": "saddle's energy from the gas", "definition": "The energy of the saddle less that of the reactants apart. It's negative where the saddle lies below the gas's level.", "eV": {"r²SCAN+rVV10": 0.66, "HSE06-D3(BJ)": 0.81, "rev-vdW-DF2": 0.7, "RPBE": 1.06, "r²SCAN+rVV10 on a finer k-mesh": 0.66}, "agreement": "The slab's 3 methods with dispersion agree on the sign, and span 0.15 eV, or 23% of r²SCAN+rVV10's value. RPBE, without dispersion, has the same sign as r²SCAN+rVV10.", "zero_point_term_to_add_eV": {"r²SCAN+rVV10": -0.05}}, {"quantity": "reverse barrier", "definition": "The energy of the saddle less that of the path's end.", "eV": {"r²SCAN+rVV10": 3.55, "HSE06-D3(BJ)": 3.66, "rev-vdW-DF2": 3.38, "RPBE": 3.23, "r²SCAN+rVV10 on a finer k-mesh": 3.56}, "agreement": "The slab's 3 methods with dispersion span 0.28 eV, or 8% of r²SCAN+rVV10's value.", "zero_point_term_to_add_eV": {"r²SCAN+rVV10": 0.05}}, {"quantity": "largest rise", "definition": "Each method's own largest rise from one state to a later one, between the reactants and the products, among the states that it calculated. In r²SCAN+rVV10 it's from the adsorbed complex to the saddle.", "eV": {"r²SCAN+rVV10": 0.94, "HSE06-D3(BJ)": 1.08, "rev-vdW-DF2": 0.95, "RPBE": 1.06, "r²SCAN+rVV10 on a finer k-mesh": 0.94}, "agreement": "The slab's 3 methods with dispersion span 0.14 eV, or 15% of r²SCAN+rVV10's value.", "zero_point_term_to_add_eV": {"r²SCAN+rVV10": -0.06}}, {"quantity": "adsorption energy", "definition": "The energy of the adsorbed complex less that of the reactants apart. It's negative where the gas binds, before it reacts. Only places near the reacting sites were searched.", "eV": {"r²SCAN+rVV10": -0.28, "HSE06-D3(BJ)": -0.26, "rev-vdW-DF2": -0.25, "RPBE": 0.07, "r²SCAN+rVV10 on a finer k-mesh": -0.28}, "agreement": "The slab's 3 methods with dispersion agree on the sign, and span 0.03 eV, or 11% of r²SCAN+rVV10's value. RPBE, without dispersion, has the opposite sign to r²SCAN+rVV10.", "zero_point_term_to_add_eV": {"r²SCAN+rVV10": 0.01}}, {"quantity": "reaction energy", "definition": "The energy of the path's end less that of the reactants apart. It's negative where the step releases energy. The product is the minimum in which this path ends, and may not be the lowest.", "eV": {"r²SCAN+rVV10": -2.89, "HSE06-D3(BJ)": -2.85, "rev-vdW-DF2": -2.67, "RPBE": -2.17, "r²SCAN+rVV10 on a finer k-mesh": -2.89}, "agreement": "The slab's 3 methods with dispersion agree on the sign, and span 0.22 eV, or 8% of r²SCAN+rVV10's value. RPBE, without dispersion, has the same sign as r²SCAN+rVV10.", "zero_point_term_to_add_eV": {"r²SCAN+rVV10": -0.1}}, {"quantity": "reaction energy to the lowest product found", "definition": "The energy of the same bond's splitting, to the lowest product of a separate search over sites and conformers, which a learned potential proposed and DFT relaxed. No path to that product was calculated. This case's series take this value. In it C88 is bonded to H89, F92, F91 and Si67; F90 is bonded to Si73.", "eV": {"r²SCAN+rVV10": -2.95, "HSE06-D3(BJ)": -2.9, "rev-vdW-DF2": -2.73, "RPBE": -2.31, "r²SCAN+rVV10 on a finer k-mesh": -2.95}, "agreement": "The slab's 3 methods with dispersion agree on the sign, and span 0.22 eV, or 7% of r²SCAN+rVV10's value. RPBE, without dispersion, has the same sign as r²SCAN+rVV10."}], "rate_constants": {"about": "log₁₀ of rates in s⁻¹ over one saddle at one site, by harmonic transition-state theory. Each takes its method's energies, and r²SCAN+rVV10's quantum vibrations of the atoms that the zero-point terms cover, with those under 50 cm⁻¹ raised to that. The spread is that of the methods with dispersion. It isn't the whole error, since tunnelling, other paths, anharmonic motion and the other atoms' entropy are left out. None is given where a barrier is too low for the theory, or from a molecule that the method binds by under 3kT. They haven't been checked against measurements, and aren't rates of growth or etching.", "tables": [{"of": "From the gas over the saddle. It's for a free site and an ideal gas at 1 Torr, and holds while adsorbed molecules mostly desorb again. None is given where they would mostly fill the site.", "rates": [{"celsius": 25, "log10_per_second": {"r²SCAN+rVV10": -9.3, "HSE06-D3(BJ)": -11.8, "rev-vdW-DF2": -9.9, "RPBE": -16.0}, "spread_in_decades": 2.5}, {"celsius": 250, "log10_per_second": {"r²SCAN+rVV10": -4.4, "HSE06-D3(BJ)": -5.8, "rev-vdW-DF2": -4.8, "RPBE": -8.2}, "spread_in_decades": 1.4}, {"celsius": 600, "log10_per_second": {"r²SCAN+rVV10": -1.6, "HSE06-D3(BJ)": -2.4, "rev-vdW-DF2": -1.8, "RPBE": -3.9}, "spread_in_decades": 0.8}]}, {"of": "From the adsorbed complex over the saddle. The molecule can desorb instead, so this doesn't rank gases by how readily they react.", "rates": [{"celsius": 25, "log10_per_second": {"r²SCAN+rVV10": -3.4, "HSE06-D3(BJ)": -5.6, "rev-vdW-DF2": -3.5, "RPBE": null}, "spread_in_decades": 2.2}, {"celsius": 250, "log10_per_second": {"r²SCAN+rVV10": 3.1, "HSE06-D3(BJ)": 1.8, "rev-vdW-DF2": 3.0, "RPBE": null}, "spread_in_decades": 1.3}, {"celsius": 600, "log10_per_second": {"r²SCAN+rVV10": 6.6, "HSE06-D3(BJ)": 5.8, "rev-vdW-DF2": 6.5, "RPBE": null}, "spread_in_decades": 0.8}]}, {"of": "Backwards from the path's end over the saddle.", "rates": [{"celsius": 25, "log10_per_second": {"r²SCAN+rVV10": -47.4, "HSE06-D3(BJ)": -49.2, "rev-vdW-DF2": -44.4, "RPBE": -42.0}, "spread_in_decades": 4.8}, {"celsius": 250, "log10_per_second": {"r²SCAN+rVV10": -21.0, "HSE06-D3(BJ)": -22.0, "rev-vdW-DF2": -19.3, "RPBE": -17.9}, "spread_in_decades": 2.7}, {"celsius": 600, "log10_per_second": {"r²SCAN+rVV10": -7.0, "HSE06-D3(BJ)": -7.6, "rev-vdW-DF2": -5.9, "RPBE": -5.1}, "spread_in_decades": 1.7}]}]}, "notes": ["DFT's first path had its top at +0.99 eV from the reactants apart in r²SCAN+rVV10, well above the potential's. So the search was repeated, and DFT tried paths that had been cut as too high in the potential. This record gives the second path. The first's end, which may have reacted further, lies at -2.60 eV."], "states": {"about": "All of these are r²SCAN+rVV10's, unless a key names another method. An atom's number is its place in the cell, and a bonded neighbour is any atom within about 1.3 times the sum of the covalent radii, which at a saddle can be a mere contact. Energies count from the surface before the step, with any arriving gas far away. An imaginary wavenumber is from DFT's curvature along a direction that the optimiser's model gave, so its size is a lower limit. Stiff vibrations are the harmonic ones above 1300 cm⁻¹, of the atoms around the reacting bonds alone. Bader's charges are left out where their basins were doubtful, and on a slab with covalent bonds between like atoms, where their signs can mislead. Löwdin's are on another scale, and are too positive by the electrons that their orbitals miss, as their mean shows. A slab's gap and edges are those of the whole thin slab at its k-points, surface states and underside included, so they aren't the material's own. Those points omit Γ, so they can overstate even the slab's gap, and serve only to compare states. Where a molecule has no bound empty level, its LUMO is a state of its box. The dipole is the whole cell's, and is positive where its positive end is on top.", "in_order": [{"state": "the surface before the step", "is": "a minimum", "bonded_neighbours_Å": {"Si73": "Si49 2.40, Si64 2.47, Si61 2.47, Si65 2.47"}, "loewdin_charges_e": {"Si73": 0.15, "mean of all atoms": 0.04}, "gap_eV": {"r²SCAN+rVV10": 0.81, "HSE06-D3(BJ)": 1.13}, "band_edges_from_the_vacuum_eV": {"r²SCAN+rVV10": {"highest_filled": -5.11, "lowest_empty": -4.31}, "HSE06-D3(BJ)": {"highest_filled": -5.25, "lowest_empty": -4.11}}, "dipole_e_Å": -0.2}, {"state": "the arriving gas", "is": "a molecule of CHF₃", "lengths_Å": {"F90–C88": 1.34}, "stiff_vibrations_per_cm": [1378, 1383, 3103], "bonded_neighbours_Å": {"C88": "H89 1.09, F91 1.34, F90 1.34, F92 1.34", "F90": "C88 1.34"}, "loewdin_charges_e": {"C88": 0.82, "F90": -0.25, "mean of all atoms": 0.06}, "homo_lumo_gap_eV": {"r²SCAN+rVV10": 9.86, "HSE06-D3(BJ)": 10.66}}, {"state": "the adsorbed complex", "is": "a minimum off the path, the lowest that was found with the gas whole, which may lie at another site", "energy_eV": -0.28, "lengths_Å": {"F90–C88": 1.35, "H89–Si62": 3.02, "F90–Si71": 3.39}, "stiff_vibrations_per_cm": [1382, 1386, 3055], "bonded_neighbours_Å": {"Si62": "Si51 2.35, Si50 2.35, Si59 2.35", "Si71": "Si56 2.39, Si55 2.40, Si59 2.40, Si75 2.47", "C88": "H89 1.09, F92 1.34, F91 1.34, F90 1.35", "H89": "C88 1.09", "F90": "C88 1.35"}, "loewdin_charges_e": {"Si62": -0.21, "Si71": 0.07, "C88": 0.81, "H89": 0.18, "F90": -0.26, "mean of all atoms": 0.04}, "gap_eV": {"r²SCAN+rVV10": 0.8, "HSE06-D3(BJ)": 1.13}, "dipole_e_Å": -0.35}, {"state": "the path's start", "is": "a minimum", "energy_eV": -0.18, "lengths_Å": {"F90–C88": 1.35, "Si73–F90": 3.16}}, {"state": "the saddle", "is": "a saddle", "energy_eV": 0.66, "lengths_Å": {"F90–C88": 1.84, "Si73–F90": 1.79}, "imaginary_wavenumber_per_cm": 356, "stiff_vibrations_per_cm": [1423, 2815], "bonded_neighbours_Å": {"Si73": "F90 1.79, Si64 2.43, Si61 2.43, Si65 2.47, Si49 2.51", "C88": "H89 1.11, F92 1.28, F91 1.28", "F90": "Si73 1.79"}, "loewdin_charges_e": {"Si73": 0.46, "C88": 0.73, "F90": -0.38, "mean of all atoms": 0.04}, "gap_eV": {"r²SCAN+rVV10": 0.78, "HSE06-D3(BJ)": 1.11}, "dipole_e_Å": 0.28}, {"state": "the path's end", "is": "a minimum", "energy_eV": -2.89, "lengths_Å": {"F90–C88": 6.73, "Si73–F90": 1.6}, "stiff_vibrations_per_cm": [2175], "bonded_neighbours_Å": {"Si73": "F90 1.60, Si65 2.44, Si61 2.45, Si64 2.45, Si49 2.62", "C88": "F91 1.37, F92 1.38, Si69 1.97, Si74 2.00", "F90": "Si73 1.60"}, "loewdin_charges_e": {"Si73": 0.74, "C88": 0.23, "F90": -0.46, "mean of all atoms": 0.04}, "gap_eV": {"r²SCAN+rVV10": 0.71, "HSE06-D3(BJ)": 1.04}, "dipole_e_Å": -0.4, "other_bonds_since_the_reactants": "Si69–C88, Si72–H89 and Si74–C88 formed, and Si69–Si74 and C88–H89 parted"}]}, "structures": {"about": "Positions in Å of the reacting groups and the atoms that hold them, with the vacuum along +z. The minima and saddles are r²SCAN+rVV10's. The slab is periodic in its plane, so two bonded atoms may be printed a cell apart.", "the path's start": "Si49 -2.22 7.69 13.33; Si61 -4.33 7.69 14.45; Si64 -1.16 5.87 14.45; Si65 -1.16 9.52 14.45; Si69 -1.17 13.55 14.45; Si72 -4.44 3.84 15.00; Si73 -2.22 7.69 15.73; Si74 -8.88 3.85 15.73; C88 -3.61 5.30 18.61; H89 -3.82 4.92 17.61; F90 -2.92 6.45 18.56; F91 -2.89 4.42 19.32; F92 -4.75 5.54 19.27", "the saddle": "Si49 -2.22 7.69 13.29; Si61 -4.28 7.69 14.47; Si64 -1.19 5.90 14.47; Si65 -1.19 9.46 14.50; Si69 -1.18 13.54 14.47; Si72 -4.43 3.86 14.93; Si73 -2.25 7.64 15.79; Si74 -8.89 3.85 15.74; C88 -3.42 5.66 17.77; H89 -3.60 5.30 16.73; F90 -2.49 7.22 17.51; F91 -2.58 5.02 18.49; F92 -4.42 6.10 18.43", "the path's end": "Si49 -2.20 7.67 13.31; Si61 -4.21 7.71 14.55; Si64 -1.18 5.93 14.53; Si65 -1.18 9.41 14.53; Si69 -1.13 13.41 14.48; Si72 -4.42 3.81 14.64; Si73 -2.18 7.67 15.93; Si74 -9.17 4.35 15.86; C88 -8.13 2.69 16.24; H89 -4.39 3.80 16.13; F90 -2.18 7.65 17.53; F91 -8.81 1.87 17.11; F92 -6.95 3.03 16.88"}, "notes_on_the_results": {"doubts": ["The (2×2) pattern is a model of the real face's larger 7×7 reconstruction.", "By the path's end, Si69–Si74 and C88–H89 parted too. The search didn't ask for that, and the energies include it."]}, "run_times": ["search for the step's paths with the learned potential PET-MAD and D3(BJ) (92 atoms): 2,330 s on 16 vCPUs (AMD EPYC).", "starts for a second search with the learned potential PET-MAD and D3(BJ) (92 atoms): 184 s on 8 vCPUs (Intel Xeon).", "searches for saddles and their ends with a learned potential, and not DFT (92 atoms): 211 s on one shared H100.", "r²SCAN+rVV10 relaxation, with the learned potential PET-MAD choosing the steps, 10 runs (87 to 92 atoms): 90 to 662 s each on 16 vCPUs (AMD EPYC, AMD EPYC 9755, Intel Xeon, Intel Xeon 6975P-C, Intel Xeon Platinum 8488C).", "r²SCAN+rVV10 single point, with a search for lower electronic states, 18 runs (87 to 92 atoms): 126 to 844 s each on 16 vCPUs (AMD EPYC, AMD EPYC 9755, Intel Xeon, Intel Xeon 6975P-C).", "r²SCAN+rVV10 relaxation of a molecule in the DFT code, with the learned potential PET-MAD choosing the steps (5 atoms): 20 s on 8 vCPUs (AMD EPYC).", "r²SCAN+rVV10 single point of a molecule in the DFT code, with a search for lower electronic states, 2 runs (5 atoms): 22 to 37 s each on 8 vCPUs (AMD EPYC, Intel Xeon).", "r²SCAN+rVV10 search for saddles and their ends in the DFT code, with the learned potential PET-MAD choosing the steps, 2 runs (92 atoms): 1,095 to 3,025 s each on 16 vCPUs (AMD EPYC, Intel Xeon).", "rev-vdW-DF2 single point, with a search for lower electronic states, 2 runs (87 to 92 atoms): 175 to 186 s each on 16 vCPUs (AMD EPYC 9755).", "RPBE single point, with a search for lower electronic states, 2 runs (87 to 92 atoms): 148 to 154 s each on 16 vCPUs (AMD EPYC 9755, Intel Xeon).", "HSE06-D3(BJ) single point, with a search for lower electronic states (92 atoms): 30 s on one H100.", "rev-vdW-DF2 single point of a molecule in the DFT code, with a search for lower electronic states (5 atoms): 11 s on 8 vCPUs (AMD EPYC).", "RPBE single point of a molecule in the DFT code, with a search for lower electronic states (5 atoms): 7 s on 8 vCPUs (AMD EPYC).", "HSE06-D3(BJ) single point of a molecule in the DFT code, with a search for lower electronic states (5 atoms): 18 s on 8 vCPUs (AMD EPYC).", "HSE06-D3(BJ) single point, with a search for lower electronic states (87 atoms): 433 s on 16 vCPUs (AMD EPYC).", "rev-vdW-DF2 single points on 3 structures in the DFT code, with a search for lower electronic states, 2 runs (92 atoms): 302 to 602 s each on 16 vCPUs (AMD EPYC, Intel Xeon 6975P-C).", "RPBE single points on 3 structures in the DFT code, with a search for lower electronic states, 2 runs (92 atoms): 353 to 456 s each on 16 vCPUs (AMD EPYC, AMD EPYC 9755).", "HSE06-D3(BJ) single points on 3 structures in the DFT code, with a search for lower electronic states (92 atoms): 2,278 s on 16 vCPUs (AMD EPYC 9755).", "r²SCAN+rVV10 single points on 3 structures in the DFT code, with a search for lower electronic states, 2 runs (92 atoms): 1,602 to 2,072 s each on 16 vCPUs (AMD EPYC 9755, Intel Xeon 6975P-C).", "r²SCAN+rVV10 force constants by finite differences in the DFT code, 8 runs (87 to 92 atoms): 1,017 to 2,035 s each on 16 vCPUs (AMD EPYC 9755).", "r²SCAN+rVV10 force constants by finite differences in the DFT code (5 atoms): 59 s on 8 vCPUs (AMD EPYC).", "search for the step's higher paths with the learned potential PET-MAD and D3(BJ) (92 atoms): 1,697 s on 16 vCPUs (Intel Xeon).", "HSE06-D3(BJ) single points on 3 structures in the DFT code, with a search for lower electronic states (92 atoms): 56 s on one H100."]}